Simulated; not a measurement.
{"formula": "MnCoIr6", "space_group": "P4/mmm", "property": "Bader charges", "method": {"name": "r²SCAN, with Bader's analysis of the density", "program": "our DFT code", "known_error": "In our tests on over 100 crystals, our DFT code's and VASP's mean charges of an element differed by 0.01 e in the median, and by about 0.3 e at most, in perchlorates, where our DFT code's match a calculation with all the electrons."}, "notes": ["A Bader charge is not an oxidation state: in a salt it's usually smaller, and in an alloy it also counts how the atoms share the space.", "Our own script averages the atoms' charges, and gives any maximum of the density on a bond between two like atoms of a non-metal or metalloid to those atoms.", "Electrons between the atoms, as in an electride, count as an atom's unless the density has a maximum there.", "The values leave out spin–orbit coupling.", "The remaining notes are on the crystal's structure and ground state.", "r²SCAN puts the magnetic metals Cr, Fe and Co too low in energy beside many of their compounds, so one that has been made can seem unstable, most of all where that element is among its competing phases.", "r²SCAN can give a metal moments that are too large, or that the real one lacks, and can choose the wrong order."], "structure": {"cell": {"a": 5.383, "c": 3.793}, "sites": [["Mn", "1a", 0, 0, 0], ["Co", "1c", 0.5, 0.5, 0], ["Ir", "2f", 0, 0.5, 0], ["Ir", "4k", 0.2529, 0.2529, 0.5]], "relaxed_in": "r²SCAN", "starting_structure": "a calculated one from the Alexandria database"}, "values": {"mean_charges_e": {"Mn": 1.02, "Co": 0.63, "Ir": -0.28}, "mean_basin_volumes_Å3": {"Mn": 8.9, "Co": 9.2, "Ir": 15.3}}, "ground_state": {"method": "r²SCAN", "program": "our DFT code", "energy_above_hull_meV_per_atom": 35, "magnetic_order": "ferrimagnetic"}, "repeats": [{"of": "Bader's analysis", "report": ["The program critic2 divided VASP's r²SCAN density of our DFT code's structure among the atoms by Bader's method.", "Bader charges, in e, as each element's mean: Mn +1.02, Co +0.63 and Ir −0.28."]}], "run_times": {"this_property": ["Our DFT code, r²SCAN single point with Bader charges (8 atoms, 784 k-points, spin-polarised): 82 s on 4 vCPUs (AMD EPYC)."]}}